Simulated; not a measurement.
{"formula": "LiBaF3", "space_group": "Pm-3m", "property": "effective masses", "method": {"name": "r²SCAN without spin–orbit coupling or phonons, as the bare bands' conductivity masses, averaged over each edge's carriers at 300 K", "program": "The DFT code and BoltzTraP2 26.3.1", "known_error": "We have no test on bands as narrow as its holes', whose masses depend strongly on the functional, and whose real carriers often hop as small polarons, while in our tests the electrons' masses of 12 semiconductors were 8% off HSE06's."}, "notes": ["The distance to the next band is the least at one k-point, among the states within 0.1 eV of the edge.", "Spin–orbit coupling splits a degenerate valence top, and in our tests on nine cubic crystals made the holes' density-of-states mass 1.8 times lighter.", "The remaining notes are on the crystal's structure and ground state.", "The gap of a halide in r²SCAN is typically 25 to 35% too narrow, by our tests."], "values": {"electron_mass_mₑ": 0.61, "electron_density_of_states_mass_mₑ": 0.96, "effective_density_of_conduction_states_at_300_K_per_cm3": 2.4e+19, "conduction_bottom_at": "Γ", "distance_to_the_next_conduction_band_eV": 0.0, "hole_mass_mₑ": 3.3, "hole_density_of_states_mass_mₑ": 14, "effective_density_of_valence_states_at_300_K_per_cm3": 1.3e+21, "valence_top_at": "Γ", "distance_to_the_next_valence_band_eV": 0.0}, "structure": {"cell": {"a": 3.982}, "sites": [["Li", "1a", 0, 0, 0], ["Ba", "1b", 0.5, 0.5, 0.5], ["F", "3d", 0.5, 0, 0]], "relaxed_in": "r²SCAN", "starting_structure": "a calculated one from the Materials Project"}, "ground_state": {"method": "r²SCAN", "program": "dft", "energy_above_hull_meV_per_atom": 0, "magnetic_order": "none"}, "notes_on_the_results": {"notes": ["Two bands meet at the conduction bottom.", "Three bands meet at the valence top."]}, "run_times": {"this_property": ["r²SCAN single point with band energies, 7 runs (5 atoms, 128 k-points): from 4 s (bands at 13 k-points) to 9 s (bands at 252 k-points) on 4 vCPUs (AMD EPYC), summing to 43 s.", "BoltzTraP2, band interpolation and Boltzmann transport (5 atoms, 7 bands, 492 irreducible k-points): 28 s on 4 vCPUs (AMD EPYC).", "Together these used 4.7 vCPU-minutes."]}}